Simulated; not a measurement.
{"formula": "BaInAsO", "space_group": "Pmc2_1", "property": "Seebeck coefficient against doping and temperature", "of": {"carriers": "holes"}, "method": {"name": "Boltzmann equation at a constant relaxation time, on HSE06's bands with spin–orbit coupling, as our own script fitted them to its levels and r²SCAN's", "program": "The DFT code and BoltzTraP2 26.3.1", "known_error": "In our tests on 16 doped crystals with gaps under 1 eV in r²SCAN, it missed 66 measured coefficients by 20 μV/K in the median, and nine in ten by under 70."}, "notes": ["BoltzTraP2 interpolated the bands from 350 k-points that symmetry leaves distinct, and misses further points near the edges by about 1 meV.", "Each mass is that of one parabolic band with as many holes and the same conductivity or Seebeck coefficient.", "While one sign of carrier conducts, the coefficient depends on how the relaxation time changes with energy, and not on its length. The second set of values has scattering in proportion to the density of states, which in doped crystals missed measurements by more, nearly always falling short, and sometimes had the wrong sign.", "The highest power factor is sought among the dopings of 10¹⁷ to 10²¹ per cm³ that give the coefficient the carriers' own sign, and leave the Fermi level within 0.5 eV of the gap.", "Doping only moves the Fermi level in the static crystal's bands, which is crude at 10²¹ per cm³. Phonon drag and polarons are left out, and whether the crystal can be so doped or so heated isn't calculated.", "The remaining notes are on the crystal's structure and ground state.", "The gap of an oxide of Zn, Cd, In or tetravalent Sn in r²SCAN+rVV10 is often half the real one."], "caution": "Some of these results are doubtful; see the notes after them.", "values": {"net_doping_per_cm3": [1e+18, 1e+19, 1e+20, 1e+21], "seebeck_coefficient_microvolt_per_K": {"300 K": [497, 302, 133, 29], "600 K": [593, 395, 206, 58], "900 K": [631, 445, 251, 84]}, "seebeck_coefficient_with_scattering_by_density_of_states_microvolt_per_K": {"300 K": [432, 240, 86, 12], "600 K": [536, 340, 161, 28], "900 K": [527, 395, 206, 45]}, "seebeck_coefficient_by_axis_microvolt_per_K": {"a": {"300 K": [497, 302, 132, 14], "600 K": [587, 389, 198, 30], "900 K": [545, 429, 234, 53]}, "b": {"300 K": [462, 266, 86, 17], "600 K": [534, 336, 145, 28], "900 K": [500, 380, 187, 38]}, "c": {"300 K": [499, 304, 135, 30], "600 K": [596, 398, 209, 60], "900 K": [644, 448, 254, 87]}}, "conductivity_over_relaxation_time_1e18_per_ohm_m_s": {"300 K": [0.053, 0.53, 5.1, 41], "600 K": [0.049, 0.49, 4.8, 40], "900 K": [0.047, 0.46, 4.5, 38]}, "conductivity_over_relaxation_time_by_axis_1e18_per_ohm_m_s": {"a": {"300 K": [0.016, 0.16, 1.5, 9.8], "600 K": [0.014, 0.14, 1.4, 9.1], "900 K": [0.014, 0.13, 1.2, 8.3]}, "b": {"300 K": [0.0084, 0.082, 0.6, 1.4], "600 K": [0.0053, 0.052, 0.43, 1.4], "900 K": [0.0039, 0.037, 0.32, 1.3]}, "c": {"300 K": [0.14, 1.4, 13, 110], "600 K": [0.13, 1.3, 13, 110], "900 K": [0.12, 1.2, 12, 100]}}, "undoped_seebeck_coefficient_microvolt_per_K": {"600 K": -329, "900 K": -227}, "undoped_seebeck_coefficient_with_scattering_by_density_of_states_microvolt_per_K": {"600 K": -831, "900 K": -571}, "undoped_seebeck_coefficient_by_axis_microvolt_per_K": {"a": {"600 K": -896, "900 K": -646}, "b": {"600 K": -861, "900 K": -637}, "c": {"600 K": 652, "900 K": 504}}, "undoped_conductivity_over_relaxation_time_1e18_per_ohm_m_s": {"600 K": 0.00014, "900 K": 0.0086}, "undoped_conductivity_over_relaxation_time_by_axis_1e18_per_ohm_m_s": {"a": {"600 K": 0.00021, "900 K": 0.013}, "b": {"600 K": 6.4e-05, "900 K": 0.0036}, "c": {"600 K": 0.00016, "900 K": 0.0094}}, "undoped_carriers_of_each_sign_per_cm3": {"600 K": 930000000000000.0, "900 K": 5.9e+16}, "fermi_level_below_the_valence_band_top_eV": {"300 K": [-0.08, -0.02, 0.07, 0.31], "600 K": [-0.23, -0.1, 0.03, 0.31], "900 K": [-0.39, -0.21, -0.02, 0.29]}, "conductivity_mass_in_electron_masses": {"300 K": [0.53, 0.53, 0.56, 0.69], "600 K": [0.57, 0.57, 0.59, 0.71], "900 K": [0.61, 0.61, 0.63, 0.74]}, "seebeck_mass_in_electron_masses": {"300 K": [1.0, 1.0, 1.1, 0.95], "600 K": [1.1, 1.1, 1.1, 0.98], "900 K": [1.1, 1.1, 1.1, 0.98]}, "highest_power_factor_over_relaxation_time_1e10_W_per_m_K2_s": {"300 K": 9.0, "600 K": 22, "900 K": 35}, "doping_at_that_power_factor_per_cm3": {"300 K": 1e+20, "600 K": 2e+20, "900 K": 3e+20}, "seebeck_coefficient_at_that_power_factor_microvolt_per_K": {"300 K": 122, "600 K": 152, "900 K": 157}, "gap_of_these_bands_eV": 1.08}, "structure": {"cell": {"a": 4.425, "b": 7.638, "c": 6.574}, "sites": [["Ba", "2a", 0, 0.237, 0], ["In", "2b", 0.5, 0.3653, 0.4239], ["As", "2a", 0, 0.1992, 0.5032], ["O", "2b", 0.5, 0.3933, 0.0884]], "relaxed_in": "r²SCAN+rVV10", "starting_structure": "a calculated one from the Open Quantum Materials Database"}, "ground_state": {"method": "r²SCAN+rVV10", "program": "dft", "energy_above_hull_meV_per_atom": 83, "magnetic_order": "none"}, "notes_on_the_results": {"notes": ["The bands are r²SCAN's, corrected by a fit to HSE06's own levels at 43 k-points. Near the edges the fit misses a point that is left out of it by about 1 meV, on average.", "The bands have a gap of 1.08 eV, against a gap of 0.65 eV in r²SCAN with spin–orbit coupling.", "Within 0.3 eV of their top, the valence bands have maxima at the zone-boundary point k = (0.5, 0, 0) (one valley). Here k is in the reciprocal axes of the conventional cell. Valleys with a barrier of under 15 meV between them count as one.", "The undoped crystal's own electrons and holes change the coefficient by 10 μV/K or more up to 10¹⁸ per cm³ at 900 K, and the second set's often at heavier doping and lower temperature too. Those values hang on the gap, and on giving electrons and holes the same relaxation time.", "The undoped values hang on the gap, and the coefficient above all on the assumption that electrons and holes have the same relaxation time. At 600 and 900 K they hold only for a perfect crystal, since a real one's defects can outnumber so few carriers. At 600 K the coefficient can be tens of μV/K off, since the sums count no state over 18 kT from the Fermi level. At 300 K the gap is too wide for the sums to give them.", "The values without an axis are for grains of all orientations side by side. It can conduct under 5% as well along b as it does at best, so the coefficient there is of little use, and a few carriers of the other sign can set it."]}, "run_times": {"this_property": ["r²SCAN single point, 2 runs (8 atoms): 10 s (54 k-points) and 21 s (168 k-points) on 4 vCPUs (AMD EPYC).", "r²SCAN single point with band energies (8 atoms, 108 k-points, bands at 117 k-points): 15 s on 16 vCPUs (AMD EPYC).", "r²SCAN single point with band energies (8 atoms, 108 k-points, bands at 8 k-points): 18 s on 4 vCPUs (AMD EPYC).", "r²SCAN+SOC single point with band energies, 6 runs (8 atoms, 90 k-points): from 16 s (bands at 10 k-points) to 46 s (bands at 83 k-points) on 16 vCPUs (Intel Xeon), summing to 3.5 min.", "Gaussian-process model of a hybrid's correction to the bands, 3 runs: 1 to 2 s each on 4 vCPUs (AMD EPYC), summing to 5 s.", "HSE06+SOC single point with band energies, 2 runs (8 atoms, 24 k-points, light settings): 2.3 min (bands at 18 k-points) and 2.9 min (bands at 15 k-points) on 16 vCPUs (Intel Xeon).", "BoltzTraP2, band interpolation and Boltzmann transport (8 atoms, 10 bands, 350 irreducible k-points): 10 s on 4 vCPUs (AMD EPYC).", "BoltzTraP2, band interpolation and search for valleys (8 atoms, 10 bands, 350 irreducible k-points): 9 s on 4 vCPUs (AMD EPYC).", "Together these used 2.5 vCPU-hours."]}}